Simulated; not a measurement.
{"material": "amorphous Hf₅₆La₂₇Si₁₇ oxynitride with 34% N", "nominal_atomic_percent": {"Hf": 21.59, "La": 10.41, "N": 20.89, "O": 40.56, "Si": 6.55}, "how_its_cells_were_made": "The learned potential PET-MAD-S 1.6 cooled 6 melts of about 99 atoms (starting temperature 4400 to 4500 K) at 96 to 99 K/ps, with its pressure corrected to DFT's, to 45% of their starting temperature, and then to 300 K in a few ps. VASP, in r²SCAN+rVV10 without spin, then relaxed each glass's atoms and volume at 0 K. Springs kept the hot anions from pairing. So fast a quench leaves more disorder than a real glass has, and the composition may really crystallise or unmix.", "cell": "Number 1 of 6. One cell's values scatter about the glass's.", "atoms_in_the_cell": {"Hf": 21, "La": 10, "N": 20, "O": 39, "Si": 6}, "structure": {"method": "A learned potential's quench, last relaxed in r²SCAN+rVV10 by our DFT code.", "cubic_cell_side_angstrom": 10.958, "positions_angstrom": {"Hf": [[7.25, 7.41, 8.97], [9.9, 6.17, 10.16], [1.51, 8.52, 8.73], [4.43, 1.99, 3.36], [2.63, 10.77, 0.15], [5.53, 1.57, 0.38], [4.88, 9.87, 8.57], [1.42, 2.85, 5.24], [7.54, 0.02, 3.08], [6.2, 0.84, 5.87], [9.31, 1.95, 6.04], [4.58, 9.68, 2.86], [3.41, 2.1, 7.83], [1.86, 8.35, 2.46], [10.03, 2.38, 0.14], [4.93, 4.27, 5.93], [8.7, 5.89, 5.64], [4.36, 5.99, 3.42], [4.27, 4.71, 0.79], [3.12, 10.34, 5.81], [1.86, 5.56, 9.68]], "La": [[7.45, 3.5, 3.5], [0.0, 5.17, 2.42], [1.71, 6.76, 5.69], [5.94, 7.89, 5.83], [8.66, 10.87, 8.85], [0.53, 0.95, 2.65], [7.41, 7.01, 2.48], [9.94, 9.18, 0.83], [9.91, 9.04, 4.96], [7.36, 3.56, 8.24]], "N": [[2.58, 9.38, 3.96], [4.64, 0.11, 4.41], [6.39, 1.6, 2.22], [5.6, 2.62, 4.99], [3.0, 9.7, 9.42], [5.65, 3.62, 10.74], [3.54, 8.84, 1.17], [7.68, 1.41, 7.28], [6.05, 10.95, 10.16], [2.39, 4.17, 0.3], [4.67, 0.55, 7.29], [5.12, 6.49, 1.49], [1.88, 0.92, 6.84], [4.41, 4.03, 2.74], [1.77, 3.3, 8.86], [6.59, 9.55, 1.79], [5.59, 8.24, 10.24], [0.73, 7.22, 10.3], [1.15, 1.54, 0.24], [1.23, 9.21, 6.63]], "O": [[5.1, 3.56, 7.77], [9.17, 7.5, 8.8], [2.19, 6.7, 8.01], [6.72, 9.03, 7.84], [7.96, 9.04, 10.39], [3.52, 1.74, 10.04], [2.4, 1.95, 3.71], [8.07, 2.97, 10.61], [10.8, 5.06, 8.57], [9.44, 10.35, 2.9], [4.08, 8.91, 6.85], [10.34, 6.86, 5.96], [0.0, 3.2, 6.72], [3.11, 3.39, 6.23], [6.24, 5.45, 4.53], [10.08, 0.07, 6.71], [2.43, 6.48, 3.01], [7.63, 5.49, 9.99], [0.25, 10.24, 8.84], [9.04, 5.37, 3.74], [10.83, 1.66, 4.69], [5.19, 7.96, 3.67], [10.51, 4.47, 0.12], [3.97, 0.67, 1.52], [8.06, 7.62, 4.79], [7.12, 6.19, 7.25], [10.92, 7.94, 3.05], [1.01, 4.61, 4.49], [9.36, 0.48, 0.1], [8.13, 1.48, 4.5], [10.02, 2.46, 8.93], [7.5, 4.81, 1.57], [10.04, 2.74, 2.12], [1.13, 9.96, 1.26], [9.27, 6.92, 0.97], [3.56, 6.44, 10.46], [8.44, 3.87, 6.09], [3.94, 6.03, 5.49], [7.13, 10.13, 4.86]], "Si": [[2.13, 2.7, 10.47], [6.51, 9.52, 0.07], [0.66, 10.71, 7.27], [0.17, 3.48, 8.3], [4.42, 7.58, 0.36], [7.19, 4.27, 0.11]]}}, "density": {"method": "The volume that VASP's r²SCAN+rVV10 gave after the learned potential's quench.", "known_error": "It was 4% from the measured density (root mean square) in 45 oxide glasses and dense films.", "g_per_cm3": 7.84}, "thermal_conductivity": {"method": "Calculated by the harmonic theory of Allen and Feldman, in r²SCAN+rVV10 without spin, by our plane-wave PAW DFT code. That relaxed the cell's atoms again at its volume, to 0.003 eV/Å, and found its force constants by perturbation theory, at 500 eV and Γ. They were interpolated to 4×4×4 wavevectors, with the long-ranged forces of the Born charges. A mode's diffusivity sums its couplings to the others by the heat flux, and we gave that sum's delta function a Gaussian's standard deviation of 1.1 meV, which is four spacings of the lower half of the modes. The modes have Bose–Einstein statistics, and the structure is frozen at every temperature. Anharmonicity, the long free paths of sound waves, any electrons' heat and a film's interfaces are left out.", "known_error": "It usually reads low, and it failed its check on films. For about 55 bulk oxide glasses at room temperature, it gave a median 0.8 of the measured value, and 0.65 to 1.1 for eight in ten. About a quarter of those were measured as diffusivities, which we multiplied by our own heat capacities. For 19 oxide and nitride films the median was 0.8 too, but that range was 0.5 to 1.6, and it predicted the changes between one laboratory's films no better than assuming none. In–Zn and In–Ga–Zn oxides read 0.45 to 0.75, and no oxide of Hf or Zr could be checked. Other temperatures are nearly unchecked, and the cold values can be much lower still, as Si₃N₄'s was at 100 K.", "cautions": ["Some of these results are doubtful; see the notes after them."], "at_300_k_w_per_m_k": 0.707, "along_x_y_and_z_at_300_k_w_per_m_k": [0.746, 0.706, 0.669], "by_temperature_w_per_m_k": {"100 K": 0.372, "150 K": 0.499, "200 K": 0.592, "250 K": 0.659, "300 K": 0.707, "400 K": 0.767, "500 K": 0.8, "600 K": 0.82}, "notes_on_the_results": {"cautions": ["In this cell, the Bragg reflections are near or over our limit for a glass, so there may be some crystalline order."]}}, "dielectric_response": {"method": "Perturbation theory in r²SCAN+rVV10 by our DFT code, on a shifted 2×2×2 mesh, with the ions' part from the harmonic modes at Γ. One soft mode can dominate that part in a cell.", "known_error": "These weren't themselves checked against measurements. In 356 oxide cells both constants were a median 2% above those of a method in VASP, whose static constant erred by about 25% against measured oxides. That one was 1.6 to 1.8 times too high for five of nine films with much La or Zr, and only 0.4 to 0.6 of the four highest measured constants, those of Nb₂O₅, SrTa₂O₆, LaLuO₃ and a bismuth borate.", "electronic_dielectric_constant": 4.89, "static_dielectric_constant": 24.1, "mean_born_charges_e": {"Hf": 4.69, "La": 4.29, "N": -3.02, "O": -2.58, "Si": 3.27}}, "run_times": ["r²SCAN+rVV10 relaxation, perturbation theory with a field and Allen–Feldman sums in our DFT code (96 atoms): 724 s on 16 vCPUs (AMD EPYC)."]}